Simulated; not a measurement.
{"formula": "CaGe", "space_group": "Cmcm", "property": "relaxed structure and formation energy", "method": {"name": "r²SCAN", "program": "dft", "known_error": "On alloys and other crystals with few anions or none in our tests, it missed measured formation enthalpies by 0.05 eV per atom and volumes by 1.5% on average."}, "notes": ["A learned potential took the relaxation's first steps, and DFT finished it. No distortion of lower symmetry was looked for, except any that an order of spins or orbitals brings, so the crystal may be unstable against one.", "The hull is built from a list of measured and predicted phases of these elements, in the same method. Most of those were relaxed by a learned potential and then loosely by DFT, which in a few left the potential's cell as it was.", "The states at the Fermi level are averaged over about 0.1 eV.", "The formation energy is relative to fcc Ca and diamond Ge.", "Our list of phases has no other structure of this formula, so none was compared."], "values": {"formation_energy_eV_per_atom": -0.757, "energy_above_hull_meV_per_atom": 0, "cohesive_energy_eV_per_atom": 3.74, "band_gap_eV": 0.0, "states_at_fermi_level_per_eV_per_atom": 0.34, "unenhanced_sommerfeld_coefficient_mJ_per_K2_per_mol_of_atoms": 0.8, "density_g_per_cm3": 3.8, "volume_Å3_per_atom": 24.62, "magnetic_order": "none", "dimensions_of_bonding": 3, "is_polar": false, "nearest_neighbours_Å": {"Ge–Ge": 2.58, "Ca–Ge": 3.1}, "neighbours": {"Ca": "7 Ge (4 at 3.10, 1 at 3.11 and 2 at 3.23 Å) and 2 Ca at 3.55 Å", "Ge": "2 Ge at 2.58 Å (102° apart) and 7 Ca (4 at 3.10, 1 at 3.11 and 2 at 3.23 Å)"}, "lowest_mixture_of_other_formulas": [{"formula": "Ca7Ge6", "space_group": "Pnma", "share_of_atoms": 0.65, "formation_energy_eV_per_atom": -0.734, "structure_is_from": "the Materials Project"}, {"formula": "Ca3Ge4", "space_group": "P6_3/m", "share_of_atoms": 0.35, "formation_energy_eV_per_atom": -0.66, "structure_is_from": "the Materials Project"}], "energy_above_that_mixture_meV_per_atom": -48}, "structure": {"cell": {"a": 4.559, "b": 10.781, "c": 4.006}, "sites": [["Ca", "4c", 0, 0.1362, 0.25], ["Ge", "4c", 0, 0.4243, 0.25]], "relaxed_in": "r²SCAN", "before_relaxation": {"source": "a calculated one from the Materials Project", "space_group": "Cmcm", "cell": {"a": 4.559, "b": 10.774, "c": 4.024}, "sites": [["Ca", "4c", 0, 0.1361, 0.25], ["Ge", "4c", 0, 0.4246, 0.25]]}}, "notes_on_the_results": {"notes": ["The relaxed crystal is itself among the listed phases, one from the Materials Project, and the Materials Project or the COD lists a sample in its space group.", "No moments survive from a start with parallel spins."]}, "run_times": {"relaxation_and_ground_state": ["r²SCAN single point, 3 runs (4 atoms): from 2 s (336 k-points, light settings) to 4 s (336 k-points, spin-polarised, light settings) on 4 vCPUs (AMD EPYC), summing to 10 s.", "r²SCAN relaxation (4 atoms, 420 k-points, 4 steps): 10 s on 4 vCPUs (AMD EPYC).", "r²SCAN relaxation (4 atoms, 2,400 k-points, 4 steps): 14 s on 16 vCPUs (AMD EPYC).", "r²SCAN single point with band energies (4 atoms, 448 k-points, bands at 347 k-points): 9 s on 4 vCPUs (AMD EPYC).", "Together these used 5.7 vCPU-minutes."]}}